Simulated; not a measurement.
{"formula": "BaNiIr2", "space_group": "R-3m", "property": "band gap", "method": {"name": "HSE06, without phonons or spin–orbit coupling", "program": "dft", "known_error": "In our tests HSE06 closed several narrow gaps, of up to 0.3 eV, and an optical one of 0.75 eV. A zero can also be false where the real crystal has a lower symmetry."}, "notes": ["The remaining notes are on the crystal's structure and ground state.", "r²SCAN can give a metal moments that are too large, or that the real one lacks, and can choose the wrong order."], "caution": "The crystal's structure or ground state is in some doubt; see the notes after the results.", "values": {"band_gap_eV": 0.0}, "structure": {"cell": {"a": 4.336, "c": 16.912}, "sites": [["Ba", "3a", 0, 0, 0], ["Ni", "3b", 0, 0, 0.5], ["Ir", "6c", 0, 0, 0.1788]], "relaxed_in": "r²SCAN", "starting_structure": "a calculated one from the Alexandria database"}, "ground_state": {"method": "r²SCAN", "program": "dft", "energy_above_hull_meV_per_atom": 102, "band_gap_eV": 0.0, "band_gap_with_spin_orbit_eV": 0.0, "magnetic_order": "antiferromagnetic", "kind_of_order_is_decided_in_this_method": false}, "notes_on_the_results": {"notes": ["HSE06's result is from a start with a U on the d or f orbitals (but none in the result), which ends 64 meV per atom below the usual start, with no atom moved.", "The remaining notes are on the crystal's structure and ground state.", "Another structure of this formula, one from Alexandria in space group R3m, lies 37 meV per atom below the crystal.", "The magnetic order is undecided, since the lowest states are too close to rank with confidence."]}, "run_times": {"this_property": ["HSE06 single point with band energies (8 atoms, 100 k-points, bands at 9 k-points, spin-polarised): 3.2 min on 16 vCPUs (Intel Xeon).", "HSE06 single point (8 atoms, 100 k-points, spin-polarised): 3.2 min on 16 vCPUs (AMD EPYC).", "HSE06 single point with band energies (8 atoms, 100 k-points, bands at 9 k-points, spin-polarised): 9.8 min on 16 vCPUs (AMD EPYC).", "Together these used 4.3 vCPU-hours."]}}